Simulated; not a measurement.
{"formula": "Ti3AlN", "space_group": "Pm-3m", "property": "Raman spectrum", "method": {"name": "harmonic modes at Γ, from force constants by perturbation theory in r²SCAN", "program": "The DFT code, with our own scripts for the modes and their symmetries", "known_error": "In our tests on 8 metals, half of 23 measured Raman lines were met within 2.1%, but three were 13 to 15% off."}, "notes": ["The k-points can move a metal's low modes far: in our tests a denser mesh raised one by half in one metal, and made a large imaginary one real in another.", "The remaining notes are on the crystal's structure and ground state.", "A real form can lie above another if it is made at high pressure or temperature. DFT can also misrank two forms, as r²SCAN puts rutile above anatase, and hcp Co above bcc."], "caution": "Some of these results are doubtful; see the notes after them.", "structure": {"cell": {"a": 4.111}, "sites": [["Ti", "3c", 0, 0.5, 0.5], ["Al", "1a", 0, 0, 0], ["N", "1b", 0.5, 0.5, 0.5]], "relaxed_in": "r²SCAN", "starting_structure": "a calculated one from the Materials Project"}, "values": {"lines_allowed_by_symmetry": 0, "strongest_line_cm-1": null, "strongest_line_percent_of_area": null, "strongest_line_efficiency_1e-9_per_cm_per_sr": 0, "total_efficiency_1e-9_per_cm_per_sr": 0, "lines": [], "optical_modes_by_where_symmetry_allows_them": {"infrared": "3T1u", "neither Raman nor infrared": "T2u"}}, "ground_state": {"method": "r²SCAN", "program": "dft", "energy_above_hull_meV_per_atom": 54, "magnetic_order": "none"}, "notes_on_the_results": {"notes": ["There is no first-order Raman line. Weaker scattering by pairs of phonons isn't calculated.", "Its harmonic spectrum, by frozen waves, has a mode of 117i cm⁻¹ at M, so the crystal may distort at 0 K, and all of this is for the undistorted structure.", "The remaining notes are on the crystal's structure and ground state.", "The crystal lies 54 meV per atom above another structure of this formula, one built by analogy with a form of Hf₃AlN, in space group Cmcm."]}, "run_times": {"this_property": ["r²SCAN DFPT Γ-point phonons with their ground state (5 atoms, 1,372 k-points): 79 s on 16 vCPUs (AMD EPYC)."]}}